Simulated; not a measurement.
{"formula": "RbPu(CO3)2", "space_group": "C2/c", "property": "magnetic ground state among collinear orders", "method": {"name": "r²SCAN+U (U = 1 eV on Pu)", "program": "dft", "known_error": "Our tests don't give its error for the magnetic order of a compound of Np or Pu, and it can choose the wrong order, or give one to a crystal that really has none."}, "notes": ["The moments are spins alone, and a site's is that within a sphere whose radius is about 0.4 of its atom's shortest bond.", "The values with spin–orbit coupling rest on a further run, with no atom moved and the spins started along c. All the others leave it out. A small change in an actinide's spin doesn't show that the coupling matters little.", "The moments on plutonium are the spins alone, without the orbital moment, which opposes the spin and is usually as large or larger. The real moments on plutonium, and their order, may be quite different, or they may vanish. With five 5f electrons plutonium's real moment is about 1 μB at most, and with six it is zero, so a larger spin here doesn't mean a larger real moment.", "With spin–orbit coupling a gap in r²SCAN+U is usually too narrow, so it needn't be nearer the real one than the gap without."], "caution": "Some of these results are doubtful; see the notes after them.", "values": {"magnetic_order": "antiferromagnetic", "kind_of_order_is_decided_in_this_method": true, "net_moment_μB_per_formula_unit": 0.0, "site_moments_μB": {"Pu": [4.48, -4.48]}, "with_spin_orbit": {"sizes_of_spin_moments_μB": {"Pu": 4.31}}, "without_it_on_the_same_k_points": {"sizes_of_spin_moments_μB": {"Pu": 4.48}}, "list_of_orders": [{"order": "the ground state's order (spins opposed in all of the Pu–Pu pairs at 4.14 Å, none at 5.39 Å and all at 6.61 Å)", "energy_meV_per_magnetic_atom": -1.6}, {"order": "spins opposed in all of the Pu–Pu pairs at 4.14 Å, half at 5.39 Å and half at 6.61 Å", "energy_meV_per_magnetic_atom": -1.3}, {"order": "spins opposed in all of the Pu–Pu pairs at 4.14 Å, all at 5.39 Å and none at 6.61 Å", "energy_meV_per_magnetic_atom": -1.0}, {"order": "spins opposed in half of the Pu–Pu pairs at 4.14 Å, none at 5.39 Å and half at 6.61 Å", "energy_meV_per_magnetic_atom": -0.8}, {"order": "parallel spins", "energy_meV_per_magnetic_atom": 0}]}, "structure": {"cell": {"a": 8.889, "b": 9.793, "c": 7.156, "beta": 111.04}, "sites": [["Rb", "4e", 0, 0.1184, 0.25], ["Pu", "4e", 0, 0.6063, 0.25], ["C", "8f", 0.2264, 0.3818, 0.2547], ["O", "8f", 0.0867, 0.3823, 0.1094], ["O", "8f", 0.1752, 0.2162, 0.7241], ["O", "8f", 0.2419, 0.0175, 0.6226]], "relaxed_in": "r²SCAN+U (U = 1 eV on Pu)", "starting_structure": "a calculated one from the Alexandria database"}, "ground_state": {"method": "r²SCAN+U", "program": "dft", "energy_above_hull_meV_per_atom": 0}, "notes_on_the_results": {"notes": ["By their coarse meshes of k-points, the list's energies can be several meV off.", "Spins are opposed in all of the Pu–Pu pairs at 4.14 Å and in none at 5.39 Å. The spins form alternating (1 0 −1) layers, 3.2 Å apart.", "This is the lowest state found from ten collinear starts. The list's distances and energies, per Pu, are from rougher runs with fewer k-points, on the structure relaxed from parallel spins. With the full k-points, and relaxed only where that promised a gain, this state lies 1.6 meV per Pu below parallel spins. Relaxing this order promised next to no gain, so its structure is the one to which the parallel start relaxed. The list leaves out further states, from −0.6 up.", "The electrons with a U may settle in several states, and this is the lowest that a search found in this cell.", "The ground state's band edges weren't searched for again with spin–orbit coupling, so its gap with that may be too wide."]}}